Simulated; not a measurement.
{"property": "binding of a point defect to a dislocation", "host": "InP", "host_structure": "zinc-blende", "dislocation": "90° Shockley partial", "burgers_vector": "1/6⟨112⟩, 2.41 Å long", "line": "⟨110⟩", "glide_plane": "{111}", "core": "In core", "form": "glide set, with the double-period reconstruction", "defect": "As in place of In", "series": ["Substitutes for In, and its vacancy, at the 90° Shockley partial (In core; double period) in InP, by defect", "As in place of In at the dislocations of InP, by dislocation"], "definition": "The defect's energy in the perfect crystal less that at its best place found at the core, each over the same cell without it, so that a positive value means attraction. The defect is defined by the atoms added and removed, and may take any shape. The main value has the Fermi level 64% of the way up each method's own gap, which is about as near to the middle as the clean cores stay neutral in HSE06, and on each side the charge that HSE06 makes stable there, among those found. The cores' own bands keep their filling.", "cell": "A periodic cell of 576 atoms, 16.7 Å long along the line, has two straight dislocations of opposite sign, joined by a ribbon of intrinsic stacking fault. Each lies 20 Å from the nearest other, and the cell was strained to cancel its mean stress, except along the line. The two cores are chemically unlike, and can carry opposite charges, which shifts each one's electrostatic potential. One dislocation takes the defect.", "method": "Plane-wave PAW DFT in our DFT code, at 0 K, with no vibrations or spin–orbit coupling. Every run has a cutoff of 330 eV (the middle of its fade, and below the program's default for many elements) and Gaussian smearing of 0.01 eV. r²SCAN relaxed the structures, at its own lattice. The values in HSE06 and a dielectric-dependent r²SCAN hybrid (10.3% exact exchange, which is 1/ε∞ in r²SCAN) are single points on those. Each supercell's energy follows our DFT code's search for lower electronic states, magnetic ones included. The reference is a perfect supercell of 576 atoms with the same length along the line. Forces are under 0.02 eV/Å, at the k-point (¼, ¼, ¼). Charged cells have Kumagai and Oba's correction, with r²SCAN's static permittivity (a mean of 12.7), and the two cells are aligned by the potential at the atoms farthest from the cores. A charge counts only where our own test finds its carriers bound to the defect, and not spread through the cell or along a core. A carrier that only a hybrid's own relaxation would trap is missed.", "search": "At the core the learned potential PET-MAD made 64 relaxations, from unlike sites and from random leaps. At each charge of the main search another learned potential relaxed 44 starts. DFT relaxed 28 structures: the lowest of those and some sites picked for their strain or bonding, and at other charges its own lowest and some with a bond opened. The perfect crystal was searched likewise, with 13 in DFT.", "known_errors": "This kind of calculation missed its small check against measurements. In Si, r²SCAN binds neutral O 44% and neutral B 90% more strongly than measured, and neutral Au 53% more weakly, though measurements average over sites. A weaker check of sites, mostly against images of nitride alloys, passed with 9 of 10: in eight cases in GaN, AlN and diamond (four from one experiment) r²SCAN puts the solute on the observed side of the core, as its size alone would, and in GaN it picks the dislocation that gathers more Al, but not the one that gathers more Mg. Binding energies in other hosts, and the charge levels, are unchecked. In 15 repeats, a cell with 1.8 times the atoms changed r²SCAN's binding by 0.025 eV (3%) on average, and by up to 0.08 eV (20%) for a charged dopant in GaAs. In 5, a longer line changed it by 0.016 eV (1%) on average. In 29 random cases, two searches from different seeds, one twice as wide and neither with exchanges of atoms, gave main values within 0.05 eV in 25. For a vacancy and an interstitial in SiC they differed by 0.6 and 0.7 eV (19 and 66%). In 6 cases the energy at some charge differed by over 0.1 eV, so the other charges and the levels are less sure. On 67 bindings in 14 semiconductors, r²SCAN in VASP differed by 0.024 eV (2%) on average, and at most by 0.18 eV (43%), for Cu in InP. That leaves out five in which VASP ended in another spin state, and those in which it gave no value. In 58 tests of r²SCAN, PBEsol and RPBE on small cells, these settings gave forces within 0.5% of those at 600 eV with the default cores.", "doubts": ["A charged defect's binding here includes the electrostatic potential of a charged line, which depends on the distance to the other core, and in a real crystal on its screening."], "charge": {"at_the_core": 2, "in_the_perfect_crystal": 1}, "binding_energy_eV": {"r²SCAN": 1.8, "HSE06": 1.95, "dielectric-dependent r²SCAN hybrid": 1.85}, "agreement": "All find attraction. They span 0.15 eV, or 8% of their mean size.", "by_charge": {"+3": {"r²SCAN at the core": "3 P at 2.36–2.40 Å, 1.0 μB, but not stable while the clean core is neutral, so the core itself may hold these carriers", "r²SCAN in the perfect crystal": "not calculated"}, "+2": {"r²SCAN at the core": "3 P at 2.36–2.40 Å, 0.0 μB", "r²SCAN in the perfect crystal": "4 P at 2.38 Å, 0.0 μB", "binding_eV": {"r²SCAN": 2.14, "HSE06": 2.19}}, "+1": {"r²SCAN at the core": "3 P + 1 In at 2.35–2.85 Å, 1.0 μB", "r²SCAN in the perfect crystal": "4 P at 2.47–2.48 Å, 1.0 μB", "binding_eV": {"r²SCAN": 1.58, "HSE06": 1.63}}, "0": {"r²SCAN at the core": "2 P + 1 In at 2.34–2.69 Å, 0.0 μB", "r²SCAN in the perfect crystal": "4 P at 2.55 Å, 0.0 μB", "binding_eV": {"r²SCAN": 1.22, "HSE06": 1.31}}, "−1": {"r²SCAN at the core": "not calculated", "r²SCAN in the perfect crystal": "3 P at 2.47–2.48 Å, 1.0 μB, and metastable, as freeing carriers to a band gains 0.71 eV"}, "−2": {"r²SCAN at the core": "changes the other dislocation's bonds, probably by passing carriers to it", "r²SCAN in the perfect crystal": "leaves electrons in a band"}}, "charge_levels": {"about": "Transitions between the charges that count, in eV above the perfect crystal's valence edge, so with no shallow, hydrogen-like ones. HSE06 has only the charges that r²SCAN makes stable in or near its gap, at the core or in the crystal. The core's are given only within the window in which the clean core stays neutral, as judged by the clean array's bands and by opening a bond to trap two carriers.", "r²SCAN": {"crystal's_gap": 1.03, "in_the_perfect_crystal": {"+2/+1": 0.32, "+1/0": 0.64}, "window": [0.54, 1.03], "at_the_core": {"+2/+1": 0.88, "+1/0": 1.0}, "binding_eV_with_the_Fermi_level_at_the_window's_ends": [1.92, 1.22]}, "HSE06": {"crystal's_gap": 1.36, "in_the_perfect_crystal": {"+2/+1": 0.63, "+1/0": 0.91}, "window": [0.82, 1.35], "at_the_core": {"+2/+1": 1.19, "+1/0": 1.23}, "binding_eV_with_the_Fermi_level_at_the_window's_ends": [2.0, 1.31]}}, "by_place": {"about": "r²SCAN's binding at each unlike place that it relaxed, with the charge 0 there and in the perfect crystal.", "columns": ["x from the core's middle (Å)", "y", "the clean site's volume (% over the crystal's)", "nearest atoms", "binding (eV)"], "rows": [[-3.2, 1.0, 7.6, "2 P + 1 In at 2.34–2.69 Å", 1.22], [2.6, 1.0, 8.8, "2 P + 1 In at 2.35–2.69 Å", 1.16], [-0.7, 0.9, 4.5, "3 P + 1 In at 2.42–2.83 Å", 1.06], [0.1, 1.0, 4.7, "3 P + 1 In at 2.43–2.83 Å", 0.99], [-1.5, 4.5, -4.2, "4 P at 2.40–2.74 Å", 0.29], [9.4, -9.4, 0.0, "4 P at 2.52–2.58 Å", 0.02, "between the dislocations"]]}, "structures_in_r²SCAN": {"about": "Of the main states. Atoms are given in Å from the guest, with z along the line, and at the core y normal to {111}. The crystal's nearest neighbours are 2.56 Å apart. A Löwdin charge depends on its basis, and suits only a comparison of the two places.", "clean_core": {"period_ang": 8.35, "in_8.35_ang_of_line": {"rings_of_3_4_5_or_7_atoms": {"5": 4, "7": 8}, "atoms_without_their_four_usual_neighbours": {"In bonded to 1 In and 3 P": 4}}, "shortest_and_longest_bonds_ang": {"In–P": [2.5, 2.69], "In–In": [2.79, 2.79]}, "least_and_greatest_bond_angle_deg": [94, 139]}, "at_the_core": {"ang_from_the_core's_middle": 3.0, "side": "the extra half-plane's (compressed)", "clean_site's_Voronoi_volume_percent_over_the_crystal's": 8.8, "clean_site's_neighbours": {"In": 1, "P": 3}, "electron's_potential_energy_at_the_clean_site_over_the_far_atoms'_eV": 0.67, "nearest_atoms": "3 P at 2.36–2.40 Å", "ang_off_its_site": 0.13, "host_atoms_that_moved_over_0.3_bonds": 0, "Lowdin_charge_e": 0.22, "moment_added_to_the_cell_muB": 0.0, "charge_correction_eV": 0.22, "atoms": ["As 0.00 0.00 0.00", "P 0.42 2.32 -0.09", "P 1.21 -0.91 1.83", "P 1.11 -0.90 -1.92", "In -2.97 0.03 1.70", "In -0.77 3.28 1.99", "In -0.78 3.22 -2.23", "P -3.90 -1.00 -0.37", "In 0.63 -3.50 1.93", "In 0.14 -0.13 4.08", "In 0.62 -3.51 -2.09", "In 3.68 -0.12 1.97", "In 3.62 -0.12 -2.12", "In 0.12 -0.16 -4.22", "In 2.82 3.26 -0.08", "P -3.19 2.51 1.95", "P -2.23 -1.06 3.86", "P -3.17 2.46 -2.25"]}, "in_the_perfect_crystal": {"nearest_atoms": "4 P at 2.47–2.48 Å", "ang_off_its_site": 0.0, "host_atoms_that_moved_over_0.3_bonds": 0, "Lowdin_charge_e": 0.35, "moment_added_to_the_cell_muB": 1.0, "guest's_Hirshfeld_moment_muB": 0.09, "charge_correction_eV": 0.06, "atoms": ["As 0.00 0.00 0.00", "P 0.00 2.47 0.00", "P -2.33 -0.82 0.00", "P 1.17 -0.82 -2.03", "P 1.17 -0.82 2.03", "In -2.38 -3.42 0.00", "In 1.19 -3.42 -2.06", "In 1.19 -3.42 2.07", "In -1.22 3.39 -2.11", "In -1.22 3.39 2.11", "In 3.63 0.02 -2.07", "In 2.44 3.39 0.00", "In -3.60 0.02 2.11", "In -3.60 0.02 -2.11", "In 3.63 0.02 2.07", "In -0.03 0.02 -4.18", "In -0.03 0.02 4.18"]}}, "run_times": ["r²SCAN relaxation of the host alone in the dipole's cell, with a search for lower electronic states, in our DFT code (576 atoms): 53 s on one H100.", "a search of a defect's sites and shapes, with the learned potential PET-MAD, 2 runs (576 atoms): 232 to 242 s each on 16 vCPUs (AMD EPYC).", "r²SCAN relaxation of the defect in the dipole's cell, with a search for lower electronic states, in our DFT code, 28 runs (576 atoms): 57 to 409 s each on one H100.", "relaxations with a learned potential, and not DFT, 10 runs (576 atoms): 3 to 7 s each on one shared H100.", "HSE06 single point of the defect in the dipole's cell, with a search for lower electronic states, in our DFT code, 4 runs (576 atoms): 137 to 144 s each on one H100.", "HSE06 single point of the host alone in the dipole's cell, with a search for lower electronic states, in our DFT code (576 atoms): 114 s on one H100.", "r²SCAN relaxation of carriers that the clean core traps, in the dipole's cell, with a search for lower electronic states, in our DFT code (576 atoms): 54 s on one H100.", "HSE06 single point of carriers that the clean core traps, in the dipole's cell, with a search for lower electronic states, in our DFT code (576 atoms): 113 s on one H200.", "r²SCAN relaxation of carriers that the clean core traps, in the dipole's cell, with a search for lower electronic states, in our DFT code (576 atoms): 85 s on one H200.", "dielectric-dependent r²SCAN hybrid single point of the defect in the dipole's cell, with a search for lower electronic states, in our DFT code (576 atoms): 168 s on one H100.", "dielectric-dependent r²SCAN hybrid single point of the host alone in the dipole's cell, with a search for lower electronic states, in our DFT code (576 atoms): 139 s on one H200.", "r²SCAN relaxation of the host alone in the perfect supercell, with a search for lower electronic states, in our DFT code (576 atoms): 46 s on one H100.", "r²SCAN relaxation of the defect in the perfect supercell, with a search for lower electronic states, in our DFT code, 13 runs (576 atoms): 53 to 323 s each on one H100.", "HSE06 single point of the defect in the perfect supercell, with a search for lower electronic states, in our DFT code, 3 runs (576 atoms): 137 to 148 s each on one H100.", "HSE06 single point of the host alone in the perfect supercell, with a search for lower electronic states, in our DFT code (576 atoms): 111 s on one H200.", "dielectric-dependent r²SCAN hybrid single point of the defect in the perfect supercell, with a search for lower electronic states, in our DFT code (576 atoms): 182 s on one H100.", "dielectric-dependent r²SCAN hybrid single point of the host alone in the perfect supercell, with a search for lower electronic states, in our DFT code (576 atoms): 148 s on one H200."]}